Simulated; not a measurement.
{"host": "amorphous Ta₄N", "what": "The cells of an amorphous conductor, as hosts for diffusing guests.", "lab_check": "Only four hosts' densities were compared with measured ones, and with no pass mark. The main method's was 3% under that of Ta–Si–N (from Pokela et al.'s atomic density, 1991), 7% over that of Ni–P (Ogi et al., 2002), 0.2% under that of CuZr (as quoted in arXiv:2508.11989), and 3% under that of Pd₄Si (as quoted by Rodríguez et al., 2022).", "method": "Plane-wave PAW r²SCAN, with a Gaussian smearing of 0.1 eV. The lattices and values are on a shifted 2×2×2 mesh, and the atoms were last relaxed at the one k-point (¼, ¼, ¼). PBEsol's and RPBE's densities only scale those cells to the same pressure. The states at the Fermi level are a mean over 0.5 eV, of both spins. Neighbours lie within 0.45 Å of the sum of the two covalent radii.", "cells": "3 periodic cells with no surface, chosen from four or five for a low energy and no strong Bragg peak, though so small a cell can be partly ordered or demixed. Learned potentials quenched them from the melt (NEP89, under 1 GPa, at about 200 K/ps; PET-MAD-S 1.6 at about 300 K/ps), with springs to keep hot anions from pairing. The learned PET-MAD-S 1.6 annealed each briefly and kept whichever of 650 or more local disturbances, swaps of unlike atoms among them, lowered it, and r²SCAN relaxed it to about zero stress. Such a glass can still settle further, and a deposited film can be more porous, less pure or crystalline.", "atoms_in_a_cell": {"N": 20, "Ta": 80}, "in_r²SCAN_without_spin": {"density_g_cm3": 15.5, "one_cell's_rough_bulk_modulus_GPa": 220, "states_at_the_Fermi_level_per_eV_and_atom": 0.56, "mean_Bader_charges_e": {"N": -1.79, "Ta": 0.45}}, "density_g_cm3": {"r²SCAN": 15.5, "PBEsol": 15.77, "RPBE": 15.05}, "neighbours_in_r²SCAN": {"Ta around N": {"count": 5.83, "mean_Å": 2.2}, "N around Ta": {"count": 1.46, "mean_Å": 2.2}, "Ta around Ta": {"count": 12.63, "mean_Å": 3.09}}, "cells_in_r²SCAN_Å": [{"lattice": [[11.18, 0.175, 0.037], [0.176, 11.846, -0.103], [0.036, -0.104, 11.928]], "atoms": "N 1.61 3.11 3.08; N 8.05 7.26 7.97; N 9.22 11.00 8.41; N 5.39 8.87 10.44; N 7.91 5.01 5.05; N 10.57 2.47 7.73; N 8.06 4.03 10.04; N 6.55 11.00 2.80; N 0.23 11.60 10.76; N 4.51 10.03 5.10; N 3.96 5.09 2.44; N 4.28 3.42 10.74; N 3.48 6.48 10.70; N 6.06 6.81 1.82; N 11.34 10.75 6.05; N 2.43 9.29 11.51; N 9.62 9.18 10.83; N 4.96 0.24 8.27; N 2.48 6.78 3.90; N 1.10 5.69 7.64; Ta 4.39 9.59 0.30; Ta 1.60 10.33 7.43; Ta 4.46 10.28 7.17; Ta 10.10 9.12 1.09; Ta 8.67 11.11 2.70; Ta 7.05 6.46 3.74; Ta 8.07 8.39 6.20; Ta 0.21 0.90 6.12; Ta 8.45 3.92 3.25; Ta 3.87 3.01 2.92; Ta 0.18 10.50 3.84; Ta 1.75 7.33 0.21; Ta 0.53 9.50 10.63; Ta 3.45 0.30 1.56; Ta 5.21 1.37 6.49; Ta 4.21 5.69 4.71; Ta 2.69 2.83 5.37; Ta 4.88 5.61 9.20; Ta 9.27 11.34 10.68; Ta 1.40 6.02 5.64; Ta 10.64 1.99 11.35; Ta 9.32 8.99 8.69; Ta 2.47 11.57 10.89; Ta 5.53 8.18 5.20; Ta 9.26 10.89 5.94; Ta 9.73 1.42 3.83; Ta 5.03 2.14 0.40; Ta 2.34 2.92 10.02; Ta 7.65 1.89 10.53; Ta 0.63 4.51 11.77; Ta 5.26 11.02 10.01; Ta 10.30 6.96 10.83; Ta 1.98 9.86 1.74; Ta 7.92 6.74 0.78; Ta 4.60 10.24 3.03; Ta 8.30 1.76 1.23; Ta 6.00 4.57 1.95; Ta 1.84 5.11 2.66; Ta 6.17 8.30 8.61; Ta 7.12 11.07 7.90; Ta 9.09 8.57 3.63; Ta 7.81 6.11 9.70; Ta 1.36 1.09 3.39; Ta 10.80 3.22 1.98; Ta 3.51 4.90 0.28; Ta 3.35 8.49 9.72; Ta 3.84 7.17 7.23; Ta 6.16 1.38 3.18; Ta 0.93 7.79 8.30; Ta 5.05 2.03 9.38; Ta 0.76 7.75 3.15; Ta 1.97 2.35 0.87; Ta 6.19 3.67 4.99; Ta 2.79 8.66 4.93; Ta 8.94 4.37 0.13; Ta 2.85 1.03 7.82; Ta 6.71 8.88 2.07; Ta 1.93 5.64 9.53; Ta 7.74 1.42 5.63; Ta 9.15 3.71 6.38; Ta 7.02 3.50 8.11; Ta 3.27 11.77 5.02; Ta 4.02 7.38 2.42; Ta 6.85 5.91 6.74; Ta 6.62 10.79 4.93; Ta 10.33 6.20 1.91; Ta 6.60 11.52 0.66; Ta 6.24 4.18 11.11; Ta 10.08 6.20 7.61; Ta 4.17 4.07 7.17; Ta 9.75 6.18 4.82; Ta 0.09 3.62 4.62; Ta 10.95 8.62 5.92; Ta 7.50 8.96 11.16; Ta 9.05 1.18 8.16; Ta 11.22 11.99 1.17; Ta 0.43 0.93 9.03; Ta 10.04 3.86 9.38; Ta 5.38 6.94 11.69; Ta 1.02 3.57 7.44"}, {"lattice": [[11.579, -0.172, -0.105], [-0.171, 11.877, -0.027], [-0.105, -0.026, 11.516]], "atoms": "N 8.78 2.80 9.99; N 7.83 5.51 0.97; N -0.09 7.58 8.83; N 1.61 10.51 7.47; N 9.83 7.94 3.21; N 2.85 0.06 4.83; N 3.43 8.56 1.98; N 3.41 0.84 8.36; N 10.16 9.48 10.43; N 5.24 5.70 4.00; N 6.26 0.83 7.04; N 0.86 5.22 7.11; N 1.20 5.05 1.94; N 5.15 9.17 8.53; N 0.78 5.27 4.50; N 3.22 2.56 1.89; N 8.17 7.38 6.59; N 2.23 11.03 10.55; N 5.32 11.58 3.58; N 6.44 5.00 6.43; Ta 5.95 10.21 10.32; Ta 4.16 2.65 0.02; Ta 1.29 7.09 10.32; Ta 1.26 11.37 1.17; Ta 6.47 6.28 2.40; Ta 6.68 0.71 4.96; Ta 6.69 11.01 2.08; Ta 6.62 3.33 9.82; Ta 4.38 5.05 5.83; Ta 9.52 2.46 0.61; Ta 0.65 11.25 4.11; Ta 5.55 5.62 8.39; Ta 1.30 2.43 0.93; Ta 0.14 3.75 3.23; Ta 8.74 0.44 6.90; Ta 8.38 0.82 9.68; Ta 6.54 3.80 1.16; Ta 3.78 4.35 2.90; Ta 9.06 4.49 2.53; Ta 1.94 4.21 10.35; Ta 8.40 9.44 0.08; Ta 1.51 8.42 7.71; Ta 8.31 5.43 7.37; Ta 6.74 6.70 10.90; Ta 0.81 3.15 7.90; Ta 11.14 10.57 6.65; Ta 3.57 10.74 2.87; Ta 8.12 9.48 6.04; Ta 10.10 7.78 7.26; Ta 2.10 0.73 6.77; Ta -0.07 8.65 0.51; Ta -0.12 6.62 3.08; Ta 10.78 4.86 5.78; Ta 2.59 9.86 5.52; Ta 4.27 2.18 5.40; Ta 6.54 2.93 7.05; Ta 8.94 2.82 5.03; Ta 6.01 10.67 7.30; Ta 8.91 6.57 4.54; Ta 6.45 3.82 4.19; Ta 9.15 7.06 1.38; Ta 5.42 8.64 1.19; Ta 8.04 1.75 2.67; Ta 10.95 0.97 2.52; Ta 2.83 9.24 0.03; Ta 11.03 2.67 10.14; Ta 4.36 5.30 11.09; Ta 7.71 8.73 3.20; Ta 11.08 0.56 8.45; Ta 5.07 1.60 2.59; Ta 9.42 2.99 7.92; Ta 9.16 11.43 4.29; Ta 1.97 3.81 5.50; Ta 4.11 7.52 3.70; Ta 8.78 4.78 10.76; Ta 7.06 8.09 8.38; Ta 2.47 6.55 1.37; Ta 1.84 6.87 5.33; Ta 6.45 6.92 5.50; Ta 11.08 5.25 8.75; Ta 2.26 1.68 3.56; Ta 0.45 10.20 9.67; Ta 2.04 1.14 9.99; Ta 4.34 8.02 6.85; Ta 5.59 9.78 4.64; Ta 5.34 0.92 9.08; Ta 6.75 1.09 0.24; Ta 3.40 10.52 8.69; Ta 11.25 1.58 5.54; Ta 4.11 11.68 0.15; Ta 1.55 8.85 2.89; Ta 9.65 7.38 10.00; Ta 2.61 5.71 8.02; Ta 4.18 7.75 9.74; Ta 10.26 9.89 2.29; Ta 3.72 3.11 8.27; Ta 9.04 10.14 8.76; Ta 11.10 8.59 4.81; Ta 11.36 5.18 0.31; Ta 10.39 11.61 11.22"}, {"lattice": [[11.221, 0.068, -0.03], [0.069, 11.577, -0.05], [-0.026, -0.05, 12.154]], "atoms": "N 10.25 0.16 10.05; N 2.92 1.66 1.05; N 4.96 8.29 8.91; N 5.87 11.31 2.87; N 6.58 2.14 1.25; N 8.67 0.80 0.31; N 9.35 7.23 2.22; N 8.06 0.59 8.52; N 3.37 10.03 5.62; N 8.29 10.17 2.22; N 6.34 9.19 0.63; N 1.77 8.10 2.66; N 2.05 1.38 8.08; N 10.57 4.04 8.87; N 10.23 3.87 4.42; N 9.59 3.35 0.55; N 6.37 5.11 3.91; N 8.09 6.37 6.98; N 4.73 7.49 5.03; N 0.45 11.40 0.68; Ta 2.97 7.11 8.20; Ta 4.75 6.38 3.16; Ta 8.26 11.42 10.51; Ta 8.98 5.47 0.96; Ta 11.16 7.79 1.51; Ta 3.34 4.32 9.97; Ta 0.43 8.48 4.20; Ta 2.67 3.32 7.08; Ta 3.36 8.75 3.97; Ta 6.08 6.98 0.61; Ta 9.48 7.92 6.41; Ta 6.27 11.19 8.11; Ta 7.43 9.77 6.03; Ta 5.56 1.89 6.40; Ta 1.81 8.38 11.03; Ta 10.78 9.98 11.40; Ta 3.27 0.05 7.06; Ta 5.10 11.05 4.83; Ta 4.71 8.72 6.70; Ta 3.17 1.73 4.70; Ta 3.20 3.32 2.48; Ta 8.48 8.72 0.62; Ta 6.93 11.54 1.01; Ta 7.58 4.23 7.09; Ta 8.68 2.14 1.99; Ta 3.13 7.53 1.19; Ta 11.16 3.88 1.90; Ta 9.54 5.88 8.42; Ta 0.95 2.65 9.31; Ta 10.59 1.42 11.74; Ta 5.26 0.06 10.82; Ta 5.92 4.54 10.74; Ta 5.81 1.87 3.28; Ta 8.78 8.74 3.76; Ta 1.27 5.64 0.03; Ta 4.77 2.29 0.17; Ta 1.64 11.13 4.37; Ta 3.96 5.04 0.61; Ta 8.47 1.31 6.48; Ta 8.68 8.67 9.51; Ta 6.29 4.21 1.85; Ta 1.86 6.01 3.21; Ta 1.06 11.40 9.18; Ta 10.38 1.74 4.20; Ta 0.72 6.39 6.38; Ta 4.90 4.04 4.89; Ta 7.86 6.30 10.70; Ta 4.30 9.64 0.15; Ta 6.72 6.77 5.49; Ta 1.01 5.48 9.23; Ta 6.31 9.09 10.58; Ta 1.74 9.95 1.63; Ta 10.44 7.13 11.00; Ta 1.85 2.98 11.94; Ta 4.31 6.93 10.59; Ta 7.56 6.49 2.94; Ta 3.79 0.12 2.22; Ta 0.44 1.10 6.68; Ta 2.28 0.14 11.68; Ta 6.64 2.22 9.09; Ta 10.35 10.83 2.32; Ta 10.17 10.67 5.33; Ta 10.24 5.88 3.91; Ta 10.45 3.75 6.72; Ta 1.23 3.78 4.65; Ta 10.28 4.21 10.95; Ta 1.55 9.38 6.65; Ta 1.10 1.31 2.16; Ta 5.02 4.64 7.83; Ta 5.99 9.17 2.68; Ta 8.08 3.69 4.39; Ta 3.37 6.07 5.76; Ta 9.48 2.12 9.04; Ta 3.61 9.86 9.33; Ta 9.70 10.72 8.08; Ta 7.92 11.61 3.83; Ta 3.80 1.70 9.28; Ta 7.77 2.61 11.64; Ta 6.58 7.05 8.33; Ta 0.18 8.30 8.74"}], "run_times": ["r²SCAN relaxations of a host's cell, and its pressures in PBEsol and RPBE, in the DFT code, 3 runs (100 atoms): 59 to 61 s each on one H200.", "r²SCAN relaxations of a host's cell, and its pressures in PBEsol and RPBE, in the DFT code (100 atoms): 80 s on one H100.", "a search for open vacancies on the learned potential PET-MAD-S 1.6, 3 runs (100 atoms): 1,006 to 1,317 s each on 8 vCPUs (AMD EPYC, Intel Xeon).", "a search for paths on the learned potential PET-MAD-S 1.6, 3 runs (99 atoms): 1,674 to 1,915 s each on 4 vCPUs (AMD EPYC).", "r²SCAN relaxations and elastic bands in the DFT code, for a hop into a vacancy, 5 runs (99 atoms): 32 to 48 s each on one H100.", "r²SCAN relaxations and elastic bands in the DFT code, for a hop into a vacancy, 7 runs (99 atoms): 31 to 63 s each on one H200.", "searches for lower electronic states, and single points in r²SCAN, PBEsol and RPBE, in the DFT code, 2 runs (100 atoms): 51 to 53 s each on one H200.", "searches for lower electronic states, and single points in r²SCAN, PBEsol and RPBE, in the DFT code (100 atoms): 65 s on one H100.", "r²SCAN relaxations at two volumes in the DFT code (100 atoms): 18 s on one H200."]}